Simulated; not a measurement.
{"film": "amorphous InGaZnO₄ (cooled at 3 K/ps)", "defect": "one added H", "method": "Plane-wave PAW DFT in VASP 6.6.1, with the potentials In_d, Ga_d_GW, Zn, O and H, at 450 eV, in a periodic amorphous cell of about 72 metal atoms, made self-consistent at the one k-point (¼, ¼, ¼). Each run begins with a rough one in PBEsol, which in a charged cell gives a BRMIX warning, as it starts from neutral atoms. Every run is a single point at a structure that r²SCAN relaxed in our DFT code, in a cell that a learned potential had quenched. A defect's structure is a minimum from a search about one site. It needn't be the lowest there, nor its charge the stable one. The cell has one defect for about 100 O, and a uniform background cancels any charge. Its O are matched to the perfect film's by the least movement, which also names any vacant site, and a distance from the defect is from the nearest of that site and its H. r²SCAN and LAK are meta-GGAs, and HSE06 is a screened hybrid. A hyperfine coupling, as ESR or ENDOR sees it, is between the cell's one unpaired electron and a nucleus, with the atoms at rest, scalar relativity and no spin–orbit coupling. It has an isotropic (Fermi contact) part and a dipolar one, and its principal values include both. The core's polarisation is included for O, and left out for the metals. The nuclear g-factors are 5.586 for ¹H, −0.758 for ¹⁷O, 1.231 for ¹¹⁵In, 1.344 for ⁶⁹Ga and 0.350 for ⁶⁷Zn, from PySCF's table. An atom's spin is that within its own sphere, so the atoms' spins add up to less than one, and H's small sphere holds only about 37% of a neutral H atom's. The spread is the share of the atoms over which the spin lies, by the participation ratio of their spins' sizes. The pattern's standard deviation is that in field of all the ESR lines together, resolved splittings included, from the couplings of all the cell's In, Ga and H, taken as those isotopes, over all directions, at a g of 2 and in a much greater field. It isn't one line's width, and where one nucleus gives most of it, ESR may see separate lines. In, Ga and Zn count as bonded to O within 2.65, 2.35 and 2.5 Å, and to H within 2.45, 2.2 and 2.25, and H to O within 1.3.", "film's_making": "The film is modelled by 8 cubic, periodic and stoichiometric cells of 168 atoms, with no surface and no hydrogen of their own. A learned potential cooled each from a melt, at 3 K/ps from 1,900 to 700 K, at no pressure. r²SCAN relaxed the cells to zero pressure, though a cube keeps a shear stress of about 1 GPa, and aged them: it put a vacancy (neutral, and +2) or a proton at each O, or a hydride beside each metal atom, relaxed, undid that and relaxed again, and kept any form that was over 0.04 eV lower with no O–O or metal–metal bond. A wider search can still find lower ones. A sputtered or ALD film isn't made so, and its structure may differ.", "known_errors": "Such a form is almost never the stable one, and many sites have none. Of about 2,100, 99% lay over the mean of the two neighbouring charges in HSE06, and a neutral H atom by 1.7 to 3.2 eV. In eight small radicals in r²SCAN, each element's largest principal values were on average within 3% of those of PySCF with all electrons. In another, whose spin lies in a p orbital of O, r²SCAN's isotropic part there was 50% too large, and HSE06's 4%. At a Zn with spin in its d shell, the core's term that is left out can exceed the isotropic coupling. In six defects' cells in r²SCAN, four k-points moved the largest isotropic coupling by at most 3%, though in three the gap closed, so a larger cell, which wasn't tried, might not hold the electron so. LAK's and HSE06's values are at r²SCAN's structure, and would differ at their own. No second code has repeated a film.", "lab_check": "Against the largest principal values at ten nuclei, of interstitial Zn in ZnSe, H in CaF₂, muonium in MgO and the radicals ZnH, GaO and InO, HSE06's median miss was 5%, with eight within 30%, which passes our bars of 15% and three quarters. r²SCAN's was 5%, and LAK's 6%. But the only Ga and In among them, in GaO and InO, were 46 and 68% too small in HSE06, 30 and 44% in r²SCAN, and 10 and 12% in LAK. We found no measured coupling of a vacancy, or in a film.", "series": "Hyperfine couplings: added H atoms in amorphous InGaZnO₄ (cooled at 3 K/ps)", "cell": {"name": "cell 6, site 91", "atoms_with_no_defect": "In24 Ga24 Zn24 O96", "side_Å": 12.9, "film's_density_g/cm³": 5.88}, "charge": "0", "hydrogen_is": "H on metal", "atoms_within_4_Å_of_the_defect_or_described_below,_by_their_numbers_in_this_cell,_xyz_in_Å": "H 168: 0.00 0.00 0.00; Zn 71: 0.52 -1.72 -0.26; O 91: 0.11 -1.95 1.59; O 133: -0.38 -1.56 -1.97; O 134: 2.38 -1.13 -0.18; O 132: 1.52 0.85 2.01; Ga 46: -2.19 1.63 0.28; O 83: -2.53 0.01 1.07; O 124: -0.59 2.64 0.60; Zn 61: 1.08 2.47 -0.65; O 118: 0.84 1.50 -2.26; Ga 45: 2.92 0.12 1.03; O 150: -2.19 1.55 -1.56; Ga 30: 0.26 2.18 2.26; Ga 27: -0.90 1.49 -2.85; In 19: -0.75 -0.91 3.13; O 113: -1.11 1.23 3.07; Zn 55: -3.46 -1.24 -0.05; In 11: 0.95 -1.07 -3.51; O 136: 1.31 -3.59 -0.89; O 119: 2.65 2.98 0.35; Ga 24: 1.07 -3.28 2.51", "electrons": "one fewer than O²⁻, OH⁻, H⁻ and H₂ need, as with a neutral H atom or a hole on O", "spin's_spread": {"r²SCAN": 0.024, "LAK": 0.025, "HSE06": 0.021}, "atom_with_the_most_spin_in_its_sphere": {"r²SCAN": "H 168", "LAK": "H 168", "HSE06": "H 168"}, "nuclei,_which_are_any_H_and_the_atoms_with_the_most_spin_or_contact_density": [{"nucleus": "¹H of atom 168", "neighbours_(and_how_many_O_each_metal_has)": "Zn at 1.82 Å (4 O); nearest O at 2.52 and 2.54 Å", "spin_in_s,_p_and_d": {"r²SCAN": "0.302 0.001 0.000", "LAK": "0.304 0.000 0.000", "HSE06": "0.320 0.000 0.000"}, "isotropic_coupling_MHz": {"r²SCAN": 1157, "LAK": 1157, "HSE06": 1210}, "principal_values_MHz": {"r²SCAN": [1154, 1156, 1159], "LAK": [1156, 1158, 1159], "HSE06": [1208, 1210, 1213]}}, {"nucleus": "⁶⁷Zn of atom 71", "neighbours": "O at 1.91, 1.94, 1.95 and 2.12 Å; H at 1.82 Å; nearest metal In at 3.22 Å", "from_the_defect_Å": 1.82, "in_the_perfect_film": "O at 1.90, 1.93, 1.96 and 2.11 Å; nearest metal In at 3.17 Å", "moved_from_there_Å": 0.09, "spin_in_s,_p_and_d": {"r²SCAN": "-0.013 0.008 0.072", "LAK": "-0.014 0.005 0.078", "HSE06": "-0.010 0.011 0.059"}, "isotropic_coupling_MHz": {"r²SCAN": -59.7, "LAK": -63.6, "HSE06": -48.3}, "principal_values_MHz": {"r²SCAN": [-39.7, -64.6, -74.8], "LAK": [-42.5, -68.7, -79.7], "HSE06": [-29.5, -53.6, -61.8]}}, {"nucleus": "¹⁷O of atom 91", "neighbours_(and_how_many_O_each_metal_has)": "Ga at 1.87 Å (5 O), Zn at 1.91 Å (4 O), In at 2.05 Å (5 O)", "from_the_defect_Å": 2.52, "in_the_perfect_film": "Ga at 1.88 Å (5 O), Zn at 1.90 Å (4 O), In at 2.05 Å (5 O)", "moved_from_there_Å": 0.17, "spin_in_s,_p_and_d": {"r²SCAN": "0.003 0.054 0.000", "LAK": "0.003 0.056 0.000", "HSE06": "0.004 0.049 0.000"}, "isotropic_coupling_MHz": {"r²SCAN": -27.0, "LAK": -29.3, "HSE06": -26.8}, "principal_values_MHz": {"r²SCAN": [-16.0, -16.6, -48.3], "LAK": [-18.6, -19.2, -50.2], "HSE06": [-16.9, -17.4, -46.2]}}, {"nucleus": "¹⁷O of atom 133", "neighbours_(and_how_many_O_each_metal_has)": "Ga at 1.84 Å (4 O), Zn at 1.94 Å (4 O), In at 2.09 Å (5 O)", "from_the_defect_Å": 2.54, "in_the_perfect_film": "Ga at 1.85 Å (4 O), Zn at 1.93 Å (4 O), In at 2.10 Å (5 O)", "moved_from_there_Å": 0.05, "spin_in_s,_p_and_d": {"r²SCAN": "0.005 0.044 0.000", "LAK": "0.005 0.047 0.000", "HSE06": "0.005 0.040 0.000"}, "isotropic_coupling_MHz": {"r²SCAN": -40.6, "LAK": -42.3, "HSE06": -38.8}, "principal_values_MHz": {"r²SCAN": [-31.9, -32.0, -58.0], "LAK": [-33.7, -33.9, -59.5], "HSE06": [-30.6, -30.7, -54.9]}}, {"nucleus": "⁶⁹Ga of atom 24", "neighbours": "O at 1.87, 1.90, 1.96, 1.96 and 2.02 Å; nearest metal In at 2.95 Å", "from_the_defect_Å": 4.26, "in_the_perfect_film": "O at 1.88, 1.89, 1.96, 1.96 and 2.04 Å; nearest metal In at 2.95 Å", "moved_from_there_Å": 0.02, "spin_in_s,_p_and_d": {"r²SCAN": "0.000 0.002 0.002", "LAK": "0.000 0.002 0.002", "HSE06": "0.000 0.002 0.001"}, "isotropic_coupling_MHz": {"r²SCAN": 6.0, "LAK": 4.9, "HSE06": 6.3}, "principal_values_MHz": {"r²SCAN": [3.5, 3.6, 10.8], "LAK": [2.4, 2.5, 9.9], "HSE06": [4.0, 4.1, 10.6]}}, {"nucleus": "⁶⁹Ga of atom 46", "neighbours": "O at 1.83, 1.84, 1.84 and 1.92 Å; nearest metal Zn at 3.16 Å", "from_the_defect_Å": 2.75, "in_the_perfect_film": "O at 1.83, 1.83, 1.84 and 1.89 Å; nearest metal Zn at 3.14 Å", "moved_from_there_Å": 0.07, "spin_in_s,_p_and_d": {"r²SCAN": "-0.001 -0.002 0.000", "LAK": "-0.001 -0.002 0.000", "HSE06": "-0.001 -0.002 0.000"}, "isotropic_coupling_MHz": {"r²SCAN": -21.1, "LAK": -21.3, "HSE06": -20.5}, "principal_values_MHz": {"r²SCAN": [-20.4, -21.4, -21.6], "LAK": [-20.6, -21.7, -21.7], "HSE06": [-19.5, -20.9, -21.0]}}, {"nucleus": "¹¹⁵In of atom 19", "neighbours": "O at 2.05, 2.13, 2.14, 2.17 and 2.41 Å; nearest metal Ga at 3.05 Å", "from_the_defect_Å": 3.35, "in_the_perfect_film": "O at 2.05, 2.11, 2.16, 2.16 and 2.36 Å; nearest metal Ga at 3.03 Å", "moved_from_there_Å": 0.04, "spin_in_s,_p_and_d": {"r²SCAN": "-0.001 -0.001 0.000", "LAK": "-0.001 -0.001 0.000", "HSE06": "-0.001 -0.001 0.000"}, "isotropic_coupling_MHz": {"r²SCAN": -17.6, "LAK": -20.1, "HSE06": -16.3}, "principal_values_MHz": {"r²SCAN": [-17.0, -17.6, -18.1], "LAK": [-19.4, -20.0, -20.8], "HSE06": [-15.9, -16.3, -16.7]}}, {"nucleus": "⁶⁷Zn of atom 61", "neighbours": "O at 1.90, 1.93, 2.02 and 2.09 Å; nearest metal Zn at 2.88 Å", "from_the_defect_Å": 2.78, "in_the_perfect_film": "O at 1.95, 2.05, 2.13, 2.14 and 2.17 Å; nearest metal Ga at 2.82 Å", "moved_from_there_Å": 0.29, "spin_in_s,_p_and_d": {"r²SCAN": "-0.001 -0.001 0.003", "LAK": "-0.001 -0.001 0.003", "HSE06": "-0.001 -0.001 0.002"}, "isotropic_coupling_MHz": {"r²SCAN": -5.6, "LAK": -5.4, "HSE06": -5.0}, "principal_values_MHz": {"r²SCAN": [-4.8, -5.8, -6.3], "LAK": [-4.6, -5.6, -6.0], "HSE06": [-4.3, -5.2, -5.5]}}], "ESR_pattern's_standard_deviation_mT": {"whole": {"r²SCAN": 20.9, "LAK": 20.9, "HSE06": 21.8}, "without_the_nucleus_that_adds_most": {"r²SCAN": 3.0, "LAK": 3.1, "HSE06": 2.6}}, "run_times": ["r²SCAN single point with spin, and hyperfine couplings, in VASP (169 atoms): 1,973 s on 16 vCPUs (AMD EPYC).", "LAK single point with spin, and hyperfine couplings, in VASP (169 atoms): 1,623 s on 16 vCPUs (Intel Xeon).", "HSE06 single point with spin, and hyperfine couplings, in VASP (169 atoms): 4,488 s on 32 vCPUs (Intel Xeon)."]}